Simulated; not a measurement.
{"series": "Core levels of the products of the adsorption of trimethylsilyl compounds, Me3SiX, on GaN(0001), with OH on three in four of the top Ga atoms and H₂O on the rest", "what_changes": "the group X", "about": "These values are gathered from the members' own records, and the series may have further members that aren't given here. A pair of members is compared in the methods that have both. The methods disagree on it if two put it in opposite orders, each by more than any stated margin, and it's otherwise too close to tell if one is within that margin. Signs are counted likewise. A percentage is null where the mean size is within the margin. Agreement between methods doesn't show that they're right.", "quantities": [{"quantity": "Si 2p3/2 binding energy from the clean face's vacuum level, in eV", "methods_and_checks": ["Plane-wave PAW DFT in VASP 6.6.1, as the difference of total energies with and without a core hole, corrected on a surface for the hole's periodic images. Each functional takes the same structure, which r²SCAN+rVV10 in our DFT code relaxed, mostly from a learned potential's proposal. Each element's binding energies are tied to one measured line, so the functionals' agreement on their size shows little, and it's their changes between members that test them. The runs have a frozen core, and on our test molecules r²SCAN's 2p shifts of Al, Si, P and S were on average 6 to 7% larger than all-electron PySCF's, by up to 0.6 eV, and some metals' were off by as large a share or more. A small shift whose initial- and final-state parts nearly cancel can be off by a larger one. A member with unlike atoms of an element gives the sort that its note names. Unless the quantity names an element, that atom can be of another element from one member to the next, as the one that binds comes first. Outside metals each face has its own zero, its vacuum level, so a change of binding energy between faces includes that of their potentials, and spectra wouldn't show it as it stands. Members can differ in their site and coverage, and their own records have the known errors."], "members": [{"member": "SiMe3Cl", "note": "2p3/2 of Si in C3H9Si, bonded to 3 C, and to O of the surface; its own record has a doubt; its sort is unchecked against measurements", "r²SCAN": 105.8, "HSE06": 105.85, "PBEsol": 105.74}, {"member": "SiMe3(NMe2)", "note": "2p3/2 of Si in C5H16NSi (which has no bond to the surface), bonded to 3 C and N; its own record has a doubt; its sort is unchecked against measurements", "r²SCAN": 106.99, "HSE06": 107.08, "PBEsol": 106.9}], "agreement": {"margin": 0.1, "all methods": {"on_each_member's_sign": {"agree": 2, "disagree": 0}, "on_each_pair's_order": {"agree": 1, "disagree": 0}}, "HSE06 against r²SCAN": {"on_each_member's_sign": {"agree": 2, "disagree": 0}, "on_each_pair's_order": {"agree": 1, "disagree": 0}, "mean_difference": 0.07, "mean_absolute_difference_as_percent_of_the_mean_size": 0.1, "mean_absolute_difference_in_changes_between_members_as_percent_of_their_mean_size": 3.4}, "PBEsol against r²SCAN": {"on_each_member's_sign": {"agree": 2, "disagree": 0}, "on_each_pair's_order": {"agree": 1, "disagree": 0}, "mean_difference": -0.075, "mean_absolute_difference_as_percent_of_the_mean_size": 0.1, "mean_absolute_difference_in_changes_between_members_as_percent_of_their_mean_size": 2.5}}}, {"quantity": "shift of the named atom's line from the free molecule's, in eV", "methods_and_checks": ["Plane-wave PAW DFT in VASP 6.6.1, as the difference of total energies with and without a core hole, corrected on a surface for the hole's periodic images. Each functional takes the same structure, which r²SCAN+rVV10 in our DFT code relaxed, mostly from a learned potential's proposal. Each element's binding energies are tied to one measured line, so the functionals' agreement on their size shows little, and it's their changes between members that test them. The runs have a frozen core, and on our test molecules r²SCAN's 2p shifts of Al, Si, P and S were on average 6 to 7% larger than all-electron PySCF's, by up to 0.6 eV, and some metals' were off by as large a share or more. A small shift whose initial- and final-state parts nearly cancel can be off by a larger one. A member with unlike atoms of an element gives the sort that its note names. Unless the quantity names an element, that atom can be of another element from one member to the next, as the one that binds comes first. Outside metals each face has its own zero, its vacuum level, so a change of binding energy between faces includes that of their potentials, and spectra wouldn't show it as it stands. Members can differ in their site and coverage, and their own records have the known errors."], "members": [{"member": "SiMe3Cl", "note": "2p3/2 of Si in C3H9Si, bonded to 3 C, and to O of the surface; counted from free SiMe3Cl's Si bonded to 3 C and Cl; its own record has a doubt; its sort is unchecked against measurements", "r²SCAN": -1.12, "HSE06": -1.1, "PBEsol": -1.15}, {"member": "SiMe3(NMe2)", "note": "2p3/2 of Si in C5H16NSi (which has no bond to the surface), bonded to 3 C and N; counted from free SiMe3(NMe2)'s Si bonded to N and 3 C; its own record has a doubt; its sort is unchecked against measurements", "r²SCAN": 1.14, "HSE06": 1.2, "PBEsol": 1.04}], "agreement": {"margin": 0.1, "all methods": {"on_each_member's_sign": {"agree": 2, "disagree": 0}, "on_each_pair's_order": {"agree": 1, "disagree": 0}}, "HSE06 against r²SCAN": {"on_each_member's_sign": {"agree": 2, "disagree": 0}, "on_each_pair's_order": {"agree": 1, "disagree": 0}, "mean_difference": 0.04, "mean_absolute_difference_as_percent_of_the_mean_size": 3.5, "mean_absolute_difference_in_changes_between_members_as_percent_of_their_mean_size": 1.8}, "PBEsol against r²SCAN": {"on_each_member's_sign": {"agree": 2, "disagree": 0}, "on_each_pair's_order": {"agree": 1, "disagree": 0}, "mean_difference": -0.065, "mean_absolute_difference_as_percent_of_the_mean_size": 5.8, "mean_absolute_difference_in_changes_between_members_as_percent_of_their_mean_size": 3.1}}}, {"quantity": "C 1s binding energy from the clean face's vacuum level, in eV", "methods_and_checks": ["Plane-wave PAW DFT in VASP 6.6.1, as the difference of total energies with and without a core hole, corrected on a surface for the hole's periodic images. Each functional takes the same structure, which r²SCAN+rVV10 in our DFT code relaxed, mostly from a learned potential's proposal. Each element's binding energies are tied to one measured line, so the functionals' agreement on their size shows little, and it's their changes between members that test them. The runs have a frozen core, and on our test molecules r²SCAN's 2p shifts of Al, Si, P and S were on average 6 to 7% larger than all-electron PySCF's, by up to 0.6 eV, and some metals' were off by as large a share or more. A small shift whose initial- and final-state parts nearly cancel can be off by a larger one. A member with unlike atoms of an element gives the sort that its note names. Unless the quantity names an element, that atom can be of another element from one member to the next, as the one that binds comes first. Outside metals each face has its own zero, its vacuum level, so a change of binding energy between faces includes that of their potentials, and spectra wouldn't show it as it stands. Members can differ in their site and coverage, and their own records have the known errors."], "members": [{"member": "SiMe3Cl", "note": "1s of C in C3H9Si, bonded to 3 H and Si; its own record has a doubt; its sort is unchecked against measurements", "r²SCAN": 289.17, "HSE06": 289.23, "PBEsol": 289.19}, {"member": "SiMe3(NMe2)", "note": "1s of C in C5H16NSi (which has no bond to the surface), bonded to 3 H and N; its own record has a doubt; its sort is unchecked against measurements", "r²SCAN": 291.63, "HSE06": 291.73, "PBEsol": 291.51}], "agreement": {"margin": 0.1, "all methods": {"on_each_member's_sign": {"agree": 2, "disagree": 0}, "on_each_pair's_order": {"agree": 1, "disagree": 0}}, "HSE06 against r²SCAN": {"on_each_member's_sign": {"agree": 2, "disagree": 0}, "on_each_pair's_order": {"agree": 1, "disagree": 0}, "mean_difference": 0.08, "mean_absolute_difference_as_percent_of_the_mean_size": 0.0, "mean_absolute_difference_in_changes_between_members_as_percent_of_their_mean_size": 1.6}, "PBEsol against r²SCAN": {"on_each_member's_sign": {"agree": 2, "disagree": 0}, "on_each_pair's_order": {"agree": 1, "disagree": 0}, "mean_difference": -0.05, "mean_absolute_difference_as_percent_of_the_mean_size": 0.0, "mean_absolute_difference_in_changes_between_members_as_percent_of_their_mean_size": 5.7}}}]}